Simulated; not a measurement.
{"material": "amorphous La₂O₃", "defect": "interstitial Cl", "method": "These results are calculated by density functional theory, in the hybrid HSE06 unless a key names another functional. The film is modelled by 6 periodic cells, with no surface, which were chosen from 9 for a low energy and a wide gap. First the learned potential PET-MAD-S 1.6 quenched them from the melt at about 400 K/ps, with springs to keep hot anions from pairing. r²SCAN then aged each by keeping whichever of over 100 local disturbances lowered it, and r²SCAN+rVV10 relaxed it to zero stress. Plain r²SCAN then relaxed its atoms once more. Each site is a random hollow of a cell. The film only relaxes about the defect, and isn't melted or annealed with it, so an impurity that was there during growth may be bonded otherwise. The search can move the defect by a bond or more, and to another place at each charge. Our plane-wave PAW DFT code relaxed each charge at fixed volume and spin, first in r²SCAN (500 eV) from distorted starts and from the neighbouring charges' structures, and then in HSE06 (450 eV) from the best of those, and at some sites also from the bond that two holes make in the cell with nothing added, at Γ. Spin–orbit coupling and zero-point motion are left out. Charged cells have Kumagai and Oba's correction, and vertical levels that of Gake et al., both in our own code, with the film's dielectric constants from perturbation theory in r²SCAN, at Γ in one to three of its cells. A carrier that is trapped away from the defect gets a point charge of its own, even in a neutral cell. Where such a neutral has one pair and no spin, the defect's point charge is shifted by the dipole of the ions' moves. With a distant carrier the correction is rough, and can be off by more than the error stated below.", "known_error": "In our tests, mostly on vacancies, H and main-group guests in oxides and nitrides, a site's thermodynamic level in HSE06 moved by 0.05 eV in VASP at the same structures (root mean square), by 0.2 in a cell four times as large, and by 0.2 with 60% more starts, which moved a mean of six sites by 0.1. Most hardly moved, and a few by 1 eV or more. Those starts moved HSE06's vertical levels by 0.4 eV, and formation energies in both HSE06 and r²SCAN by 0.2, apart from two sites in Si₃N₄. Where we compared them, HSE06's gaps of such cells lay from about 1.5 eV under measured ones (SiO₂ and AlN) to about 1 over (Nb₂O₅), so whether a level near an edge is in a real film's gap isn't settled.", "check_against_measurements": "In HSE06, eleven vertical levels in amorphous oxides were 0.9 eV from measured absorption, photoemission and detrapping energies (root mean square), which misses our bar of 0.6, though an absorption also has the attraction that these leave out. The error in a change was 1.2 eV, against 2.1 for predicting none. HSE06's thermodynamic levels in two silicate glasses failed against redox potentials in melts: under 80% of pairs were in order, and changes were worse than predicting none. A melt compensates each charge and these cells don't, and the errors follow the defect's charge, by about 1 eV for each unit.", "definitions": "A level is the Fermi level at which two relaxed charges are equal in energy, whatever barrier lies between them. A vertical level keeps the atoms of its first charge, and has no attraction between electron and hole. Each method's edges are its own highest filled and lowest empty levels of the same cell with nothing added. They can be tail states, and they and the film's own traps can lie on the miscoordinated atoms that a fast quench leaves. U is the level at which a charge gains an electron less that at which it loses one. It is given only at sites where every carrier is on or beside the defect, so its mean needn't be the difference of the mean levels. A carrier counts as spread if under about half of it lies in a sphere of 15 atoms' volume. So small a cell can't hold a shallow, hydrogen-like state. A state with no unpaired electron is spin-restricted. Each method has its own state of each charge, which is the lowest that it found before any correction, except that one with a spread carrier has to be 0.7 eV lower to count, and one with a carrier trapped elsewhere 0.5 eV. Charges that weren't tried can be lower, as the film itself can trap further carriers. A bond is any contact within 0.45 Å of the covalent radii's sum that no third atom bridges at over 80°. But two cations, or two anions, that have two N or O neighbours in common count as bonded only if they share a filled orbital near the gap. Formation energies have the Fermi level at the method's own valence edge, and exchange atoms with Cl₂ molecules. They leave out what the glass itself gained, where undoing the defect shows a gain. An atom's spin or share is that in its Voronoi cell. Where a state lists contacts between the film's cations, two that have an N or O neighbour in common appear only if they share a filled orbital near the gap. A real bond can be missing from that list.", "charges_tried": ["+1", "0", "−1"], "site": "6 of 6", "place_angstrom": [2.29, 1.53, 7.67], "the_host_cells_atoms_by_number_of_bonds_in_r2scan": {"La": {"5": 3, "6": 23, "7": 14, "8": 2}, "O": {"3": 3, "4": 44, "5": 16}}, "structure_before_relaxing_made_from_the_r2scan_host": {"lattice_angstrom": [[11.763, 0.133, 0.508], [0.148, 12.619, -0.641], [0.507, -0.644, 12.442]], "positions_angstrom": {"La1": [4.9, 6.65, 0.11], "La2": [3.25, 6.05, 3.95], "La3": [11.26, 0.66, 9.32], "La4": [10.27, 8.8, 2.62], "La5": [2.39, 3.33, 6.77], "La6": [8.41, 4.09, 10.87], "La7": [2.24, -0.14, 11.68], "La8": [8.56, 5.63, 2.0], "La9": [11.44, 1.19, 5.77], "La10": [11.15, 10.33, 11.17], "La11": [7.39, 9.09, 0.15], "La12": [10.57, 4.49, 8.13], "La13": [5.77, 4.69, 7.75], "La14": [5.37, 11.52, 13.13], "La15": [9.02, 0.75, 11.76], "La16": [5.88, 3.0, 1.33], "La17": [10.83, 2.67, 1.48], "La18": [8.22, 11.24, 5.18], "La19": [4.63, 0.29, 8.05], "La20": [3.09, 0.0, 4.68], "La21": [10.42, 10.08, 7.62], "La22": [5.29, 2.91, 4.64], "La23": [7.67, 7.21, 9.2], "La24": [2.41, 2.78, 2.23], "La25": [2.46, 9.59, 0.31], "La26": [1.73, 9.49, 4.25], "La27": [8.2, 12.56, 1.99], "La28": [4.46, 2.84, 10.71], "La29": [0.79, 7.15, 7.1], "La30": [11.17, 6.83, 11.3], "La31": [8.42, 7.64, 5.76], "La32": [1.03, 3.37, 10.28], "La33": [7.15, 10.84, 9.11], "La34": [8.69, 2.94, 4.54], "La35": [11.38, 5.59, 4.7], "La36": [5.13, 8.79, 6.54], "La37": [3.19, 6.36, 9.71], "La38": [1.31, 6.09, 0.81], "La39": [11.7, 11.97, 2.15], "La40": [7.97, 1.79, 7.76], "La41": [2.54, 10.24, 7.99], "La42": [5.28, 9.07, 2.79], "O43": [1.47, 4.91, 2.9], "O44": [10.33, 1.34, 3.71], "O45": [7.55, 0.8, 4.77], "O46": [3.27, 7.17, 1.8], "O47": [4.41, 1.22, 3.04], "O48": [1.11, 7.24, 4.57], "O49": [9.79, 9.48, 5.41], "O50": [9.73, 9.42, 0.28], "O51": [0.74, 4.85, 6.16], "O52": [6.69, 0.79, 0.65], "O53": [1.86, 7.25, 11.5], "O54": [3.02, 7.94, 7.86], "O55": [6.02, 2.31, 9.01], "O56": [9.95, 2.95, 6.5], "O57": [3.56, 10.74, 2.41], "O58": [0.97, 1.09, 1.41], "O59": [6.95, 3.37, 6.25], "O60": [11.13, 8.57, 9.47], "O61": [6.77, 7.31, 1.73], "O62": [8.06, 9.31, 7.71], "O63": [3.36, 11.28, 6.01], "O64": [6.32, 3.8, 12.03], "O65": [1.75, 2.03, 4.67], "O66": [10.68, 6.77, 1.2], "O67": [4.11, 1.57, 6.24], "O68": [8.5, 3.43, 0.53], "O69": [10.13, 4.22, 3.13], "O70": [8.18, 4.81, 8.68], "O71": [12.67, 11.51, 9.62], "O72": [6.72, 9.39, 4.86], "O73": [3.74, 2.07, 0.28], "O74": [3.93, 10.87, 11.56], "O75": [0.88, 9.51, 6.49], "O76": [3.46, 4.86, 11.63], "O77": [0.66, 9.4, 2.09], "O78": [10.22, 12.44, 6.68], "O79": [3.91, 8.33, 4.59], "O80": [7.13, 3.88, 3.13], "O81": [4.99, 10.53, 8.24], "O82": [4.28, 4.15, 2.76], "O83": [9.38, 6.87, 3.82], "O84": [7.45, 9.13, 10.51], "O85": [1.0, 11.84, 3.81], "O86": [10.2, 6.61, 6.96], "O87": [9.74, 0.25, 0.97], "O88": [6.65, 10.83, 1.75], "O89": [8.63, 6.46, 11.32], "O90": [9.62, 11.54, 9.63], "O91": [4.85, 8.98, 0.29], "O92": [0.86, 3.81, 0.19], "O93": [3.5, 4.12, 8.79], "O94": [6.42, 6.92, 7.04], "O95": [0.72, 11.12, -0.45], "O96": [9.54, 11.03, 2.99], "O97": [9.22, 2.01, 9.71], "O98": [11.63, 1.48, 11.48], "O99": [3.16, 1.04, 9.76], "O100": [0.98, 5.73, 9.03], "O101": [10.74, 4.51, 10.67], "O102": [6.94, -0.33, 7.74], "O103": [5.66, 6.17, 9.94], "O104": [4.16, 4.63, 5.79], "O105": [12.28, 2.61, 8.56], "Cl106": [2.29, 1.53, 7.67]}}, "gap_in_hse06_ev": 4.62, "gap_in_r2scan_ev": 3.64, "levels": [{"charges": "+1/0", "above_valence_edge_in_hse06_ev": 1.79, "below_conduction_edge_in_hse06_ev": 2.84, "above_valence_edge_in_r2scan_ev": 0.84, "notes_on_hse06": ["Here a carrier lies mainly on the film's atoms beyond the defect's first neighbours at charge +1, in a trap that the film has anyway or that the defect made."]}, {"charges": "0/−1", "above_valence_edge_in_hse06_ev": 0.84, "below_conduction_edge_in_hse06_ev": 3.79, "above_valence_edge_in_r2scan_ev": 0.24, "notes_on_hse06": ["Here the spin changes on the atoms beside the Cl, and hardly on the Cl itself."]}, {"charges": "+1/−1", "above_valence_edge_in_hse06_ev": 1.31, "below_conduction_edge_in_hse06_ev": 3.31, "above_valence_edge_in_r2scan_ev": 0.54, "notes_on_hse06": ["Here a carrier lies mainly on the film's atoms beyond the defect's first neighbours at charge +1, in a trap that the film has anyway or that the defect made."]}], "vertical_levels": [{"from_charge": "0", "to_charge": "−1", "above_valence_edge_in_hse06_ev": 2.32, "below_conduction_edge_in_hse06_ev": 2.31}], "states_in_hse06": [{"charge": "+1", "unpaired_electrons": 0, "carriers": "some trapped elsewhere in the film", "lowest_of_the_charges_tried_at_fermi_levels": "below 1.31 eV", "formation_energy_in_hse06_ev": -2.06, "formation_energy_in_r2scan_ev": -1.54, "correction_included_in_hse06_ev": 0.23, "bonds_of_the_added_Cl": "La at 2.80, La at 2.92, La at 2.92, La at 2.96, La at 3.10, La at 3.12 Å", "new_bonds_between_anions": ["O94–O103 at 1.46 Å"], "trapped_pairs": [{"what": "two holes, in a new bond", "mainly_on": [{"atom": "O94", "from_the_added_atom_angstrom": 7.6, "bonds": "O at 1.46, La at 2.50, La at 2.52, La at 2.59, La at 2.70 Å"}, {"atom": "O103", "from_the_added_atom_angstrom": 7.2, "bonds": "O at 1.46, La at 2.56, La at 2.58, La at 2.64 Å"}]}], "other_minima": [{"uncorrected_energy_over_this_in_hse06_ev": 1.03, "unpaired_electrons": 2}, {"uncorrected_energy_over_this_in_hse06_ev": 1.36, "unpaired_electrons": 0, "carriers": "on or beside the defect"}, {"uncorrected_energy_over_this_in_hse06_ev": 1.5, "unpaired_electrons": 2}], "unpaired_electrons_tried_in_either_method": [0, 2], "starts": {"HSE06": 4, "r²SCAN": 15}, "largest_force_ev_per_angstrom": 0.008, "relaxed_positions_of_atoms_that_moved_over_0.15_angstrom": {"La1": [4.75, 6.37, 0.75], "La2": [3.15, 5.99, 4.11], "La11": [7.19, 8.93, -0.01], "La19": [4.7, 0.44, 8.16], "La21": [10.43, 10.25, 7.55], "La23": [8.34, 7.32, 8.97], "La27": [8.2, 12.37, 1.85], "La31": [8.46, 7.81, 5.62], "O45": [7.52, 0.69, 4.56], "O46": [3.02, 7.23, 2.0], "O48": [1.1, 7.19, 4.71], "O54": [2.86, 8.03, 7.96], "O60": [10.81, 8.49, 9.42], "O63": [3.53, 10.62, 5.62], "O79": [4.06, 8.08, 4.58], "O81": [4.91, 10.68, 8.18], "O82": [4.28, 4.33, 2.59], "O84": [7.49, 9.02, 10.33], "O86": [10.05, 6.64, 7.07], "O88": [6.57, 10.75, 1.54], "O91": [4.75, 8.56, 0.14], "O93": [3.65, 4.24, 8.84], "O94": [6.59, 6.84, 6.97], "O99": [3.24, 1.1, 9.92], "O100": [1.04, 5.84, 9.13], "O103": [5.89, 7.08, 8.23], "O105": [12.22, 2.82, 8.78], "Cl106": [1.74, 0.24, 7.26]}}, {"charge": "0", "unpaired_electrons": 1, "carriers": "on or beside the defect", "formation_energy_in_hse06_ev": -0.27, "formation_energy_in_r2scan_ev": -0.7, "bonds_of_the_added_Cl": "La at 2.89, La at 2.93, La at 2.96, La at 3.05, La at 3.05, La at 3.31 Å", "atoms_with_most_spin": [{"atom": "O63", "spin": 0.77, "from_the_added_atom_angstrom": 2.9, "bonds": "La at 2.54, La at 2.57, La at 2.61, La at 2.87 Å"}, {"atom": "O79", "spin": 0.18, "from_the_added_atom_angstrom": 5.2, "bonds": "La at 2.35, La at 2.39, La at 2.46, La at 2.55 Å"}], "other_minima": [{"uncorrected_energy_over_this_in_hse06_ev": 2.03, "unpaired_electrons": 1, "carriers": "some trapped elsewhere in the film"}], "unpaired_electrons_tried_in_either_method": [1], "starts": {"HSE06": 3, "r²SCAN": 14}, "largest_force_ev_per_angstrom": 0.013, "relaxed_positions_of_atoms_that_moved_over_0.15_angstrom": {"La19": [4.7, 0.46, 8.12], "O57": [3.6, 10.8, 2.26], "O63": [3.58, 10.54, 5.43], "O67": [4.2, 1.48, 6.17], "O81": [4.87, 10.64, 8.06], "O84": [7.3, 9.11, 10.45], "O99": [3.27, 1.09, 9.89], "O105": [12.23, 2.74, 8.7], "Cl106": [1.83, 0.01, 7.21]}}, {"charge": "−1", "unpaired_electrons": 0, "lowest_of_the_charges_tried_at_fermi_levels": "above 1.31 eV", "formation_energy_in_hse06_ev": 0.57, "formation_energy_in_r2scan_ev": -0.46, "correction_included_in_hse06_ev": -0.06, "bonds_of_the_added_Cl": "La at 2.80, La at 2.94, La at 2.94, La at 2.96, La at 3.10, La at 3.11 Å", "unpaired_electrons_tried_in_either_method": [0], "starts": {"HSE06": 1, "r²SCAN": 8}, "largest_force_ev_per_angstrom": 0.021, "relaxed_positions_of_atoms_that_moved_over_0.15_angstrom": {"O63": [3.51, 10.65, 5.65], "O79": [4.03, 8.11, 4.48], "O99": [3.3, 1.04, 9.91], "O105": [12.18, 2.82, 8.76], "Cl106": [1.72, 0.24, 7.26]}}]}